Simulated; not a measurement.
{"formula": "La2Os2Ge2C", "space_group": "C2/m", "property": "relaxed structure and formation energy", "method": {"name": "r²SCAN", "program": "dft", "known_error": "On alloys and other crystals with few anions or none in our tests, it missed measured formation enthalpies by 0.05 eV per atom and volumes by 1.5% on average. Its competing phases and elements may have used any of our builds. Put on one zero, their energies agreed within 0.13 meV per atom in nine of ten, but about one magnetic run in fifty ended in another state."}, "notes": ["A learned potential took the relaxation's first steps, and DFT finished it. No distortion of lower symmetry was looked for, except any that an order of spins or orbitals brings, so the crystal may be unstable against one.", "The values with spin–orbit coupling rest on a further run, with no atom moved. All the others leave it out.", "The hull is built from a list of measured and predicted phases of these elements, in the same method. Most of those were relaxed by a learned potential and then loosely by DFT, which in a few left the potential's cell as it was.", "In our tests the cohesive energies of 22 transition metals missed by 0.4 eV per atom on average, and a compound carries its elements' errors in proportion.", "The states at the Fermi level are averaged over about 0.1 eV.", "Our list of phases has no other structure of this formula, so none was compared."], "structure": {"cell": {"a": 11.415, "b": 4.222, "c": 7.243, "beta": 127.49}, "sites": [["La", "4i", 0.4406, 0, 0.7007], ["Os", "4i", 0.1925, 0, 0.0844], ["Ge", "4i", 0.1736, 0, 0.7236], ["C", "2a", 0, 0, 0]], "relaxed_in": "r²SCAN", "before_relaxation": {"source": "a calculated one from the Alexandria database", "space_group": "C2/m", "cell": {"a": 11.435, "b": 4.255, "c": 7.251, "beta": 128.06}, "sites": [["La", "4i", 0.4402, 0, 0.7031], ["Os", "4i", 0.1946, 0, 0.0875], ["Ge", "4i", 0.1682, 0, 0.7166], ["C", "2a", 0, 0, 0]]}}, "values": {"formation_energy_eV_per_atom": -0.653, "energy_above_hull_meV_per_atom": 0, "cohesive_energy_eV_per_atom": 6.29, "band_gap_eV": 0.0, "states_at_fermi_level_per_eV_per_atom": 0.49, "unenhanced_sommerfeld_coefficient_mJ_per_K2_per_mol_of_atoms": 1.14, "density_g_per_cm3": 9.78, "volume_Å3_per_atom": 19.79, "magnetic_order": "none", "formation_energy_with_spin_orbit_eV_per_atom": -0.648, "band_gap_with_spin_orbit_eV": 0.0, "states_at_fermi_level_with_spin_orbit_per_eV_per_atom": 0.46, "dimensions_of_bonding": 3, "is_polar": false, "nearest_neighbours_Å": {"Os–C": 1.89, "Os–Ge": 2.48, "La–C": 2.8}, "neighbours": {"La": "2 C at 2.80 Å (98° apart), 5 Ge (1 at 3.15, 2 at 3.27 and 2 at 3.32 Å), 6 Os (2 at 3.27, 3 at 3.47 and 1 at 3.54 Å) and 2 La at 3.67 and 3.88 Å [1 more Ge at 3.80 Å]", "Os": "1 C at 1.89 Å, 3 Ge (2 at 2.48 and 1 at 2.49 Å), 2 Os at 3.10 Å and 6 La (2 at 3.27, 3 at 3.47 and 1 at 3.54 Å)", "Ge": "3 Os (2 at 2.48 and 1 at 2.49 Å), 5 La (1 at 3.15, 2 at 3.27 and 2 at 3.32 Å) and 1 Ge at 3.25 Å [1 more La at 3.80 Å]", "C": "2 Os at 1.89 Å (180° apart) and 4 La at 2.80 Å [COs₂La₄ octahedron, angles 82 to 98°]"}, "lowest_mixture_of_other_formulas": [{"formula": "LaGe", "space_group": "Cmcm", "share_of_atoms": 0.571, "formation_energy_eV_per_atom": -0.942, "structure_is_from": "the Materials Project"}, {"formula": "Os", "share_of_atoms": 0.286}, {"formula": "C", "share_of_atoms": 0.143}], "energy_above_that_mixture_meV_per_atom": -114}, "notes_on_the_results": {"notes": ["The formation energy is relative to double hcp La, hcp Os, diamond Ge and graphite.", "The relaxed crystal is itself among the listed phases, one from Alexandria.", "No lower state came from starting with parallel or opposed spins."]}, "run_times": {"relaxation_and_ground_state": ["The learned potential PET-MAD, first guess at the structure, which DFT may not use (7 atoms): 15 s on 4 vCPUs (AMD EPYC).", "r²SCAN single point, 8 runs (7 atoms): from 8 s (240 k-points, light settings) to 26 s (240 k-points, spin-polarised, light settings) on 4 vCPUs (Intel Xeon), summing to 2.0 min.", "r²SCAN single point, 5 runs: from 10 s (14 atoms, 120 k-points, spin-polarised, light settings) to 36 s (7 atoms, 672 k-points) on 16 vCPUs (Intel Xeon), summing to 89 s.", "r²SCAN relaxation (7 atoms, 288 k-points, 6 steps): 42 s on 16 vCPUs (Intel Xeon).", "r²SCAN single point with band energies (7 atoms, 360 k-points, bands at 418 k-points): 33 s on 16 vCPUs (Intel Xeon).", "r²SCAN single point with density of states (7 atoms, 144 k-points, 1,152-point k-mesh for the density of states): 10 s on 16 vCPUs (Intel Xeon).", "r²SCAN+SOC single point with density of states (7 atoms, 144 k-points, 1,152-point k-mesh for the density of states): 34 s on 16 vCPUs (Intel Xeon).", "Together these used 64 vCPU-minutes."]}}